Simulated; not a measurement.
{"formula": "Ba2Sc2O5", "space_group": "Pnma", "property": "phonon spectrum", "method": {"name": "harmonic phonons by finite displacements in r²SCAN", "program": "The DFT code for the forces and phonopy 4.13 for the interpolation, with our own scripts for the force constants and sums", "known_error": "In our tests of r²SCAN on insulators without moments, the highest optical frequency at Γ, without any longitudinal shift, was typically 1.3% from the measured one (91 crystals) and the entropy at 298 K 1.2% (62), with nine in ten within about 6 and 4%, but one soft polar mode was 30% too low."}, "notes": ["The force constants are from frozen waves at 8 distinct wavevectors, on a superlattice that is at least 11 Å across.", "The LO–TO splitting is from Born charges and ε∞ found by perturbation theory with r²SCAN.", "The optical frequencies at Γ are without the shift of the longitudinal modes.", "The sums over the modes are given whether or not the crystal survives to each temperature, and leave out anharmonicity and thermal expansion.", "An instability between the calculated wavevectors could be missed, as could a weak one to a uniform strain.", "The Debye temperature is that of a Debye spectrum with the same mean frequency, and can lie far from the usual one, which rests on the sound waves.", "The dispersion's lines are in the reciprocal axes of the conventional cell, and run from Γ up to the wave that doubles the primitive cell. A point with * is interpolated, which is least sure for the lowest branches, and can make a real mode imaginary. At ζ = 0 the longitudinal modes have their shift for that direction. Only the lowest and the highest modes are listed, and … stands for the rest.", "Wavevectors q are in the reciprocal axes of the conventional cell.", "The remaining notes are on the crystal's structure and ground state.", "The gap in r²SCAN is typically 20 to 30% too narrow, by our tests."], "caution": "The crystal's structure or ground state is in some doubt; see the notes after the results.", "values": {"has_imaginary_modes": false, "highest_frequency_cm-1": 735, "optical_frequencies_at_gamma_cm-1": [48, 50, 75, 77, 80, 85, 86, 88, 91, 93, 95, 96, 96, 103, 103, 107, 116, 120, 121, 125, 128, 131, 151, 155, 156, 159, 162, 162, 172, 173, 176, 179, 181, 184, 187, 188, 195, 198, 203, 205, 209, 211, 214, 215, 217, 222, 227, 246, 246, 249, 254, 258, 258, 265, 268, 270, 272, 279, 279, 286, 288, 290, 291, 296, 306, 308, 316, 328, 329, 332, 333, 341, 351, 367, 372, 373, 377, 389, 389, 391, 403, 404, 406, 406, 423, 423, 426, 441, 446, 462, 472, 499, 510, 527, 529, 578, 592, 592, 616, 621, 642, 650, 681, 719, 720], "highest_longitudinal_frequency_at_gamma_cm-1": 735, "frequencies_at_zone_boundary_cm-1": {"q = (0, 1/2, 0)": [32, 32, 32, 32, 54, 54, 81, 81, 86, 86, 87, 87, 89, 89, 96, 96, 105, 105, 110, 110, 119, 119, 129, 129, 143, 143, 157, 157, 166, 166, 167, 167, 172, 172, 177, 177, 189, 189, 190, 190, 204, 204, 210, 210, 214, 214, 222, 222, 234, 234, 242, 242, 252, 252, 257, 257, 266, 266, 272, 272, 279, 279, 290, 290, 291, 291, 296, 296, 317, 317, 325, 325, 340, 340, 358, 358, 372, 372, 381, 381, 389, 389, 403, 403, 406, 406, 424, 424, 429, 429, 457, 457, 473, 473, 505, 505, 528, 528, 592, 592, 618, 618, 646, 646, 679, 679, 720, 720], "q = (0, 0, 1/2)": [58, 58, 66, 66, 68, 68, 76, 76, 86, 86, 87, 87, 91, 91, 91, 91, 100, 100, 104, 104, 113, 113, 116, 116, 134, 134, 150, 150, 165, 165, 168, 168, 172, 172, 177, 177, 182, 182, 199, 199, 205, 205, 214, 214, 216, 216, 226, 226, 234, 234, 248, 248, 258, 258, 267, 267, 271, 271, 288, 288, 296, 296, 300, 300, 301, 301, 320, 320, 320, 320, 326, 326, 328, 328, 338, 338, 370, 370, 383, 383, 389, 389, 400, 400, 400, 400, 425, 425, 443, 443, 459, 459, 486, 486, 521, 521, 545, 545, 592, 592, 603, 603, 632, 632, 641, 641, 735, 735], "q = (0, 1/2, 1/2)": [58, 58, 66, 66, 70, 70, 72, 72, 82, 82, 88, 88, 91, 91, 92, 92, 103, 103, 105, 105, 113, 113, 114, 114, 134, 134, 149, 149, 168, 168, 170, 170, 176, 176, 178, 178, 189, 189, 192, 192, 201, 201, 203, 203, 221, 221, 226, 226, 236, 236, 248, 248, 263, 263, 267, 267, 269, 269, 286, 286, 296, 296, 299, 299, 306, 306, 317, 317, 324, 324, 327, 327, 329, 329, 333, 333, 370, 370, 380, 380, 390, 390, 400, 400, 400, 400, 432, 432, 436, 436, 461, 461, 491, 491, 514, 514, 544, 544, 592, 592, 606, 606, 634, 634, 638, 638, 735, 735], "q = (1/2, 0, 1/2)": [62, 62, 64, 64, 82, 82, 86, 86, 86, 86, 86, 86, 98, 98, 99, 99, 107, 107, 109, 109, 115, 115, 124, 124, 134, 134, 152, 152, 152, 152, 178, 178, 179, 179, 181, 181, 193, 193, 206, 206, 210, 210, 211, 211, 215, 215, 230, 230, 236, 236, 240, 240, 259, 259, 263, 263, 263, 263, 269, 269, 278, 278, 281, 281, 305, 305, 306, 306, 321, 321, 323, 323, 328, 328, 342, 342, 358, 358, 379, 379, 382, 382, 406, 406, 417, 417, 451, 451, 465, 465, 472, 472, 490, 490, 517, 517, 540, 540, 556, 556, 606, 606, 618, 618, 700, 700, 701, 701], "q = (1/2, 1/2, 1/2)": [63, 63, 63, 63, 83, 83, 83, 83, 87, 87, 87, 87, 98, 98, 98, 98, 109, 109, 109, 109, 119, 119, 119, 119, 140, 140, 140, 140, 169, 169, 169, 169, 180, 180, 180, 180, 196, 196, 196, 196, 213, 213, 213, 213, 223, 223, 223, 223, 243, 243, 243, 243, 257, 257, 257, 257, 264, 264, 264, 264, 280, 280, 280, 280, 314, 314, 314, 314, 320, 320, 320, 320, 327, 327, 327, 327, 379, 379, 379, 379, 382, 382, 382, 382, 438, 438, 438, 438, 469, 469, 469, 469, 501, 501, 501, 501, 550, 550, 550, 550, 612, 612, 612, 612, 700, 700, 700, 700], "q = (1/2, 0, 0)": [64, 64, 65, 65, 70, 70, 84, 84, 88, 88, 89, 89, 98, 98, 99, 99, 106, 106, 109, 109, 115, 115, 119, 119, 139, 139, 146, 146, 155, 155, 181, 181, 184, 184, 190, 190, 203, 203, 209, 209, 209, 209, 215, 215, 223, 223, 224, 224, 234, 234, 237, 237, 247, 247, 266, 266, 268, 268, 288, 288, 291, 291, 299, 299, 305, 305, 310, 310, 318, 318, 319, 319, 327, 327, 346, 346, 362, 362, 372, 372, 399, 399, 410, 410, 412, 412, 427, 427, 441, 441, 459, 459, 484, 484, 506, 506, 543, 543, 546, 546, 623, 623, 641, 641, 706, 706, 707, 707], "q = (1/2, 1/2, 0)": [65, 65, 65, 65, 76, 76, 76, 76, 88, 88, 88, 88, 101, 101, 101, 101, 107, 107, 107, 107, 116, 116, 116, 116, 140, 140, 140, 140, 175, 175, 175, 175, 186, 186, 186, 186, 200, 200, 200, 200, 210, 210, 210, 210, 229, 229, 229, 229, 238, 238, 238, 238, 250, 250, 250, 250, 282, 282, 282, 282, 295, 295, 295, 295, 307, 307, 307, 307, 319, 319, 319, 319, 337, 337, 337, 337, 366, 366, 366, 366, 410, 410, 410, 410, 412, 412, 412, 412, 454, 454, 454, 454, 494, 494, 494, 494, 544, 544, 544, 544, 633, 633, 633, 633, 706, 706, 706, 706]}, "dispersion_cm-1": {"(ζ, 0, 0)": {"ζ = 0": [0, 0, 0, 48, 50, 77, 77, 80, 85, 86, 87, 92, 93, 95, 96, 96, 103, "…", 650, 679, 681, 719, 720], "ζ = 1/4*": [41, 44, 50, 65, 72, 77, 78, 82, 83, 84, 85, 89, 93, 94, 96, "…", 659, 674, 689, 717, 718], "ζ = 1/2": [64, 64, 65, 65, 70, 70, 84, 84, 88, 88, 89, 89, 98, 98, 99, 99, 106, 106, 109, 109, 115, 115, 119, 119, 139, 139, 146, 146, 155, 155, "…", 546, 546, 623, 623, 641, 641, 706, 706, 707, 707]}, "(0, ζ, 0)": {"ζ = 0": [0, 0, 0, 49, 50, 75, 77, 80, 85, 86, 87, 91, 93, 95, 96, 96, 103, 103, "…", 650, 676, 681, 719, 720], "ζ = 1/4*": [17, 17, 28, 44, 45, 72, 79, 83, 84, 86, 87, 87, 91, 93, 96, "…", 649, 677, 680, 719, 720], "ζ = 1/2": [32, 32, 33, 33, 54, 54, 81, 81, 86, 86, 87, 87, 89, 89, 96, 96, 105, 105, 110, 110, 119, 119, 129, 129, 143, 143, 157, 157, 166, 166, "…", 592, 592, 618, 618, 646, 646, 679, 679, 720, 720]}, "(0, 0, ζ)": {"ζ = 0": [0, 0, 0, 48, 50, 75, 77, 80, 85, 86, 87, 91, 93, 95, 96, 96, 103, "…", 642, 650, 681, 719, 735], "ζ = 1/4*": [40, 42, 49, 60, 63, 70, 81, 81, 82, 84, 84, 88, 92, 94, 96, 100, "…", 643, 646, 659, 730, 735], "ζ = 1/2": [58, 58, 66, 66, 68, 68, 76, 76, 86, 86, 87, 87, 91, 91, 91, 91, 100, 100, 104, 104, 113, 113, 116, 116, 134, 134, 150, 150, 165, 165, "…", 592, 592, 603, 603, 632, 632, 641, 641, 735, 735]}}, "density_of_states": {"bin_width_cm-1": 40, "percent_of_modes": [0, 5, 15, 5, 10, 10, 9, 9, 7, 6, 5, 4, 3, 3, 1, 3, 2, 2, 1]}, "mean_frequency_cm-1": 285, "mean_frequency_by_element_cm-1": {"Ba": 109, "Sc": 290, "O": 354}, "debye_temperature_of_the_mean_frequency_K": 547, "widest_gap_cm-1": 10, "branch_groups": [{"branches": 100, "range_cm-1": [0, 592], "kinetic_energy_percent": {"O": 53, "Ba": 24, "Sc": 23}}, {"branches": 8, "range_cm-1": [602, 735], "kinetic_energy_percent": {"O": 88, "Sc": 12}}], "zero_point_energy_meV_per_atom": 53.0, "vibrational_free_energy_meV_per_atom": {"50 K": 53, "100 K": 50, "200 K": 38, "298 K": 17, "600 K": -86, "1000 K": -279}, "vibrational_entropy_J_per_K_mol_atoms": {"50 K": 2.0, "100 K": 6.9, "200 K": 16.6, "298 K": 24.3, "600 K": 40.0, "1000 K": 52.3}, "isochoric_heat_capacity_J_per_K_mol_atoms": {"50 K": 4.2, "100 K": 10.2, "200 K": 17.6, "298 K": 20.8, "600 K": 23.7, "1000 K": 24.5}, "isochoric_specific_heat_at_298_K_J_per_g_K": 0.421, "mean_on_site_force_constant_N_per_m": {"Ba": 120, "Sc": 276, "O": 142}, "rms_displacement_along_one_axis_at_298_K_Å": {"Ba": 0.084, "Sc": 0.075, "O": 0.094}, "rms_displacement_along_one_axis_at_0_K_Å": {"Ba": 0.036, "Sc": 0.042, "O": 0.061}, "rms_displacement_by_axis_at_298_K_Å": {"Ba": {"a": 0.089, "b": 0.076, "c": 0.085}, "Sc": {"a": 0.071, "b": 0.082, "c": 0.072}, "O": {"a": 0.098, "b": 0.091, "c": 0.094}}}, "structure": {"cell": {"a": 5.934, "b": 16.324, "c": 6.063}, "sites": [["Ba", "8d", 0.0025, 0.109, 0.4863], ["Sc", "4a", 0, 0, 0], ["Sc", "4c", 0.0307, 0.25, 0.9324], ["O", "4c", 0.3506, 0.25, 0.8426], ["O", "8d", 0.0094, 0.6372, 0.9509], ["O", "8d", 0.2481, 0.0076, 0.7478]], "relaxed_in": "r²SCAN", "starting_structure": "a calculated one from the Alexandria database"}, "ground_state": {"method": "r²SCAN", "program": "dft", "energy_above_hull_meV_per_atom": 33, "magnetic_order": "none"}, "notes_on_the_results": {"notes": ["The zone's boundary is listed only where a wave doubles the cell. The softest mode there has 69% of its kinetic energy on Ba, 17% on Sc and 14% on O, and moves the atoms mostly along a.", "The remaining notes are on the crystal's structure and ground state.", "Another structure of this formula, one from the Materials Project in space group Pbam, lies 15 meV per atom below the crystal."]}, "run_times": {"this_property": ["r²SCAN single point, 137 runs: from 22 s (36 atoms, 64 k-points) to 1.7 min (72 atoms, 32 k-points) on 16 vCPUs, summing to 2.4 h.", "r²SCAN DFPT permittivity and Born charges with their ground state (36 atoms, 18 k-points, further k-points of its own for the field's response): 52 s on 16 vCPUs (AMD EPYC).", "phonopy, phonon spectrum and thermal properties from given force constants (36 atoms): 5 s on 4 vCPUs (AMD EPYC).", "phonopy, phonon density of states from given force constants (36 atoms): 2 s on 4 vCPUs (AMD EPYC).", "phonopy, phonon dispersion from given force constants (36 atoms): 2 s on 4 vCPUs (AMD EPYC).", "Together these used 39 vCPU-hours."]}}